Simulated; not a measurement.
{"formula": "Ca2ZnAl2", "space_group": "Immm", "property": "relaxed structure and formation energy", "method": {"name": "r²SCAN", "program": "dft", "known_error": "On alloys and other crystals with few anions or none in our tests, it missed measured formation enthalpies by 0.05 eV per atom and volumes by 1.5% on average. Its competing phases and elements may have used any of our builds. Put on one zero, their energies agreed within 0.13 meV per atom in nine of ten, but about one magnetic run in fifty ended in another state."}, "notes": ["A learned potential took the relaxation's first steps, and DFT finished it. No distortion of lower symmetry was looked for, except any that an order of spins or orbitals brings, so the crystal may be unstable against one.", "The hull is built from a list of measured and predicted phases of these elements, in the same method. Most of those were relaxed by a learned potential and then loosely by DFT, which in a few left the potential's cell as it was.", "The states at the Fermi level are averaged over about 0.1 eV.", "The formation energy is relative to fcc Ca, hcp Zn and fcc Al.", "Our list of phases has no other structure of this formula, so none was compared."], "values": {"formation_energy_eV_per_atom": -0.271, "energy_above_hull_meV_per_atom": 60, "cohesive_energy_eV_per_atom": 2.83, "band_gap_eV": 0.0, "states_at_fermi_level_per_eV_per_atom": 0.44, "unenhanced_sommerfeld_coefficient_mJ_per_K2_per_mol_of_atoms": 1.03, "density_g_per_cm3": 2.78, "volume_Å3_per_atom": 23.84, "magnetic_order": "none", "dimensions_of_bonding": 3, "is_polar": false, "nearest_neighbours_Å": {"Zn–Al": 2.6, "Ca–Al": 3.23}, "neighbours": {"Ca": "6 Al (4 at 3.23 and 2 at 3.28 Å), 4 Zn (2 at 3.38 and 2 at 3.69 Å) and 5 Ca (4 at 3.69 and 1 at 3.85 Å)", "Zn": "4 Al at 2.60 Å and 8 Ca (4 at 3.38 and 4 at 3.69 Å) [icosahedron]", "Al": "2 Zn at 2.60 Å, 2 Al at 2.76 and 2.80 Å and 6 Ca (4 at 3.23 and 2 at 3.28 Å)"}, "lowest_mixture_of_other_formulas": [{"formula": "Ca2Zn2Al", "space_group": "Immm", "share_of_atoms": 0.5, "formation_energy_eV_per_atom": -0.328, "structure_is_by_analogy": true}, {"formula": "Ca4Al5", "space_group": "P6_3/mmc", "share_of_atoms": 0.3, "formation_energy_eV_per_atom": -0.315, "structure_is_by_analogy": true}, {"formula": "CaAl2", "space_group": "Fd-3m", "share_of_atoms": 0.2, "formation_energy_eV_per_atom": -0.363, "structure_is_from": "the Materials Project"}], "energy_above_that_mixture_meV_per_atom": 60}, "structure": {"cell": {"a": 4.386, "b": 5.561, "c": 9.774}, "sites": [["Ca", "4i", 0, 0, 0.3031], ["Zn", "2b", 0, 0.5, 0.5], ["Al", "4g", 0, 0.252, 0]], "relaxed_in": "r²SCAN", "before_relaxation": {"source": "a calculated one from the Alexandria database", "space_group": "Immm", "cell": {"a": 4.429, "b": 5.633, "c": 9.719}, "sites": [["Ca", "4i", 0, 0, 0.3038], ["Zn", "2b", 0, 0.5, 0.5], ["Al", "4g", 0, 0.2542, 0]]}}, "notes_on_the_results": {"notes": ["No lower state came from starting with parallel or opposed spins."]}, "run_times": {"relaxation_and_ground_state": ["The learned potential PET-MAD, first guess at the structure, which DFT may not use (5 atoms): 12 s on 4 vCPUs (AMD EPYC).", "r²SCAN single point, 8 runs: from 6 s (5 atoms, 256 k-points, light settings) to 22 s (10 atoms, 128 k-points, spin-polarised, light settings) on 4 vCPUs (Intel Xeon), summing to 1.7 min.", "r²SCAN single point, 2 runs (10 atoms, 128 k-points, spin-polarised, light settings): 5 to 9 s each on 16 vCPUs (Intel Xeon).", "r²SCAN relaxation (5 atoms, 320 k-points, 4 steps): 7 s on 4 vCPUs (AMD EPYC).", "r²SCAN relaxation (5 atoms, 784 k-points, 5 steps): 7 s on 16 vCPUs (Intel Xeon).", "r²SCAN single point with band energies (5 atoms, 432 k-points, bands at 326 k-points): 6 s on 16 vCPUs (AMD EPYC).", "Together these used 15 vCPU-minutes."]}}